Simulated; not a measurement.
{"property": "migration barrier, by several methods", "host": "HfO2", "host_structure": "polar orthorhombic", "defect": "interstitial Cr", "charge": 3, "unpaired_electrons": 3, "definition": "The highest point of the lowest path that was found on which the guest can travel without end in at least one direction, counted from the defect's lowest form (a form is a relaxed local minimum), at a fixed charge and spin. As for diffusion in equilibrium, the path needn't pass through that form, though a guest that starts there has to get out of it first. The guest may take a host atom's site while that atom stays beside it (within 3.3 Å for the lowest form, unless the path has a lower one, and about 4.7 Å on the way, or 0.3 Å more in the larger cell). It leaves out the energy to form the defect, and any trapping at others. That path is r²SCAN's, for travel along [0 0 1]. A rough first look in r²SCAN tried the charges +3, +2, +1 and 0. This one was taken as the lowest of those over part of the gap. It needn't be the stable one at a given Fermi level.", "in_every_method": "The structures are r²SCAN's, in fixed supercells on the host's r²SCAN lattice, and the other methods' values are at those. A method shares the doubts of those that it builds on. There is no zero-point, thermal or spin–orbit term, and the two functionals have no added dispersion term. The number of unpaired electrons is held. A charged cell has a uniform background, and no correction, which would nearly cancel in a barrier.", "check_against_measurements": "The only measured barriers of interstitials in oxides were of H, Li and He in TiO₂, SnO₂ and In₂O₃. The methods agreed far better with each other than with those. The search can miss a lower form or path, which no later method would mend, and a measured barrier can include trapping or be along a harder direction.", "methods": [{"method": "r²SCAN", "program": "dft", "how": "Plane-wave PAW DFT, on the host's r²SCAN lattice, with the supercell fixed and all atoms free. Forms were relaxed from many starts and joined by climbing-image elastic bands, in r²SCAN at 420 eV, in 96 sites with one mean-value k-point. The search then went on from its low forms and hops in 288 sites with the Γ point. In all it took 152 relaxations and 119 bands in r²SCAN. r²SCAN's barrier is from single points on the deciding structures, at 520 eV with one mean-value k-point. Those runs were made earlier, and aren't among the times below.", "known_error": "It missed 5 measured barriers in oxides by 0.42 eV on average (at worst 1.16 too low).", "barrier_eV": 3.29}, {"method": "HSE06", "program": "dft", "how": "r²SCAN's value, plus the change from r²SCAN to HSE06 in self-consistent single points, in 96 sites at 520 eV with one mean-value k-point.", "known_error": "It missed 5 measured barriers in oxides by 0.44 eV on average (at worst 1.17 too low).", "barrier_eV": 3.53}, {"method": "RPA+ on r²SCAN's orbitals", "program": "dft", "how": "r²SCAN's value, plus the change from r²SCAN to exact exchange with random-phase correlation and a local short-range correction, evaluated once on r²SCAN's orbitals. That is for the whole cell of 96 sites at 500 eV, without the cores' correlation, at the one k-point (½, ½, 0).", "known_error": "It missed 5 measured barriers in oxides by 0.47 eV on average (at worst 1.16 too low). Another k-point moved its change by up to 0.24 eV in a test with a small gap, and by 0.03 or less in four others.", "barrier_eV": 3.31, "each_run_with_its_scf": ["47.6 minutes on 60 vCPUs, with 56 GiB", "83.0 minutes on 60 vCPUs, with 56 GiB"]}, {"method": "RPA+ on HSE06's orbitals", "program": "dft", "how": "HSE06's value, plus the change from HSE06 to exact exchange with random-phase correlation and a local short-range correction, evaluated once on HSE06's orbitals. That is for the whole cell of 96 sites at 500 eV, without the cores' correlation, at the one k-point (½, ½, 0).", "known_error": "It missed 5 measured barriers in oxides by 0.47 eV on average (at worst 1.16 too low). Other k-points moved its change by up to 0.05 eV in five hops in Si and Ge.", "barrier_eV": 3.4, "each_run_with_its_scf": ["92.5 minutes on 60 vCPUs, with 76 GiB", "115.6 minutes on 60 vCPUs, with 76 GiB"]}, {"method": "CCSD(T) embedded in RPA+", "program": "dft", "how": "The value in RPA+ on HSE06's orbitals, plus the change when coupled cluster with singles, doubles and perturbative triples replaces it for a region around the defect, in the same cell and at the same k-point. It keeps about 8 to 11 virtual natural orbitals for each occupied one, with an MP2 correction for more. The rest of the crystal stays in RPA+.", "known_error": "It missed 5 measured barriers in oxides by 0.46 eV on average (at worst 1.13 too low). A larger region or more virtual orbitals moved it by up to 0.03 eV in five simple closed-shell hops.", "why_null": "It wasn't run, since a region of whole shells, with all the nearest neighbours of the atoms that change, would have over about 33 occupied orbitals, the limit that was set for these machines' memory.", "barrier_eV": null}], "structures": {"about": "r²SCAN's places in the smaller cell, in Å, of the atoms near the change, at the minimum and then at the saddle, where like atoms are paired by nearness. The saddle needn't lie beside the minimum, so the arrows needn't show a single hop, and an atom's periodic image may be nearer to the guest than the place that is shown.", "unit_cell_ang": [[5.246, 0.0, 0.0], [0.0, 5.03, 0.0], [0.0, 0.0, 5.059]], "supercell_ang": [[10.493, 0.0, 0.0], [5.246, 10.061, 0.0], [5.246, 0.0, 10.118]], "atoms": ["Cr 0.00 0.00 0.00 → -0.79 0.40 1.01", "O -0.01 1.36 1.43 → 0.16 1.64 1.93", "O -2.79 0.83 1.63 → -2.42 0.70 1.79", "O -1.13 -1.26 0.94 → -1.03 -1.42 0.81", "O -1.24 1.31 -0.81 → -1.26 1.35 -0.52", "O 1.34 0.88 -0.99 → 1.21 0.68 -0.70", "O -0.42 -1.20 -1.45 → -0.65 -1.24 -1.57", "O 1.35 -1.14 0.87 → 1.80 -1.57 1.13", "Hf -2.60 -0.22 -0.15 → -2.45 -0.49 -0.58", "Hf 0.86 -0.04 2.66 → 1.23 -0.18 2.64", "Hf 0.53 2.68 -0.24 → 0.60 2.57 -0.22", "Hf 0.48 -2.74 -0.19 → 0.48 -2.61 -0.22", "Hf -1.82 2.46 2.30 → -1.81 2.63 2.42", "O -0.53 -1.27 3.56 → -0.48 -1.14 3.41", "Hf 0.90 -0.26 -2.84 → 0.83 -0.28 -2.73", "O 2.12 -1.57 -1.47 → 2.01 -1.63 -1.46", "Hf 3.11 -0.21 -0.16 → 3.09 -0.26 -0.19", "O 2.58 0.81 1.70 → 2.72 0.78 1.68"]}, "run_times": ["r²SCAN single point, in the DFT code, 2 runs (97 atoms): 30 s each on 16 vCPUs (AMD EPYC).", "HSE06 single point, in the DFT code, 2 runs (97 atoms): 183 to 245 s each on 16 vCPUs (AMD EPYC).", "RPA+ single point on r²SCAN's orbitals, in the DFT code, 2 runs (97 atoms): 2,859 to 4,984 s each on 60 vCPUs (AMD EPYC, Intel Xeon).", "RPA+ single point on HSE06's orbitals, in the DFT code, 2 runs (97 atoms): 5,549 to 6,936 s each on 60 vCPUs (Intel Xeon)."]}